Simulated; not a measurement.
{"formula": "Li3AgCl4", "space_group": "Pmn2_1", "property": "Bader charges", "method": {"name": "r²SCAN, with Bader's analysis of the density", "program": "our DFT code", "known_error": "In our tests on over 100 crystals, our DFT code's and VASP's mean charges of an element differed by 0.01 e in the median, and by about 0.3 e at most, in perchlorates, where our DFT code's match a calculation with all the electrons."}, "notes": ["A Bader charge is not an oxidation state: in a salt it's usually smaller, and in an alloy it also counts how the atoms share the space.", "Our own script averages the atoms' charges, and gives any maximum of the density on a bond between two like atoms of a non-metal or metalloid to those atoms.", "The remaining notes are on the crystal's structure and ground state.", "r²SCAN puts Cu's and Ag's filled d levels too high, so such a compound's gap is typically 1 to 2 eV too narrow, and can close."], "values": {"mean_charges_e": {"Li": 0.9, "Ag": 0.58, "Cl": -0.82}, "mean_basin_volumes_Å3": {"Li": 3.6, "Ag": 23.8, "Cl": 34.9}}, "structure": {"cell": {"a": 7.956, "b": 6.863, "c": 6.401}, "sites": [["Li", "2a", 0, 0.1737, 0], ["Li", "4b", 0.2488, 0.6654, 0.0018], ["Ag", "2a", 0, 0.8348, 0.4991], ["Cl", "2a", 0, 0.1927, 0.6309], ["Cl", "2a", 0, 0.8396, 0.0925], ["Cl", "4b", 0.2341, 0.3435, 0.1326]], "relaxed_in": "r²SCAN", "starting_structure": "a calculated one from the Alexandria database"}, "ground_state": {"method": "r²SCAN", "program": "our DFT code", "energy_above_hull_meV_per_atom": 12, "magnetic_order": "none"}, "run_times": {"this_property": ["Our DFT code, r²SCAN single point with Bader charges (16 atoms, 120 k-points): 41 s on 4 vCPUs (Intel Xeon)."]}}